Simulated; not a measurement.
{"formula": "HoScO3", "space_group": "Pnma", "property": "Seebeck coefficient against doping and temperature", "of": {"carriers": "holes"}, "method": {"name": "Boltzmann equation at a constant relaxation time, on r²SCAN's bands with spin–orbit coupling", "program": "VASP 6.6.1 and BoltzTraP2 26.3.1", "known_error": "In our only tests with gaps over 1 eV in r²SCAN, on three oxides and TiCoSb, whose gaps reach 2.2 eV, it fell short of all 14 measured coefficients, typically by a third."}, "notes": ["The bands are VASP's, with its own PAW files, since our DFT code can't give spin–orbit coupling with the PAW files that we made to hold 4f in the core. So their gap without the coupling can differ from the ground state's.", "BoltzTraP2 interpolated the bands from 109 k-points that symmetry leaves distinct, and misses further points near the edges by about 2 meV.", "Each mass is that of one parabolic band with as many holes and the same conductivity or Seebeck coefficient.", "The values without an axis are for grains of all orientations side by side.", "While one sign of carrier conducts, the coefficient depends on how the relaxation time changes with energy, and not on its length. The second set of values has scattering in proportion to the density of states, which in doped crystals missed measurements by more, nearly always falling short, and sometimes had the wrong sign.", "Doping only moves the Fermi level in the static crystal's bands, which is crude at 10²¹ per cm³. Phonon drag and polarons are left out, and whether the crystal can be so doped or so heated isn't calculated.", "The remaining notes are on the crystal's structure and ground state.", "Ho is calculated as trivalent, with its 4f electrons held in the core, so their moment and levels are left out. Its PAW file is pslibrary's, regenerated with an added f projector that was set by agreement with VASP.", "The gap in r²SCAN is usually too narrow, but the 4f levels that are left out, above all Pr's and Tb's, can really lie inside a wide gap, and make the real one narrower still."], "caution": "The crystal's structure or ground state is in some doubt; see the notes after the results.", "structure": {"cell": {"a": 5.691, "b": 7.894, "c": 5.388}, "sites": [["Ho", "4c", 0.064, 0.25, 0.4789], ["Sc", "4a", 0, 0, 0], ["O", "4c", 0.4416, 0.25, 0.6327], ["O", "8d", 0.1933, 0.5694, 0.6903]], "relaxed_in": "r²SCAN", "starting_structure": "a measured one from the Crystallography Open Database"}, "values": {"net_doping_per_cm3": [1e+18, 1e+19, 1e+20, 1e+21], "seebeck_coefficient_microvolt_per_K": {"300 K": [579, 382, 199, 86], "600 K": [711, 513, 320, 157], "900 K": [788, 590, 394, 210]}, "seebeck_coefficient_with_scattering_by_density_of_states_microvolt_per_K": {"300 K": [497, 301, 121, 6], "600 K": [612, 414, 220, 55], "900 K": [688, 489, 293, 109]}, "seebeck_coefficient_by_axis_microvolt_per_K": {"a": {"300 K": [597, 401, 229, 143], "600 K": [777, 579, 386, 214], "900 K": [843, 645, 448, 257]}, "b": {"300 K": [573, 376, 191, 62], "600 K": [685, 487, 293, 124], "900 K": [755, 557, 360, 175]}, "c": {"300 K": [598, 401, 222, 121], "600 K": [757, 559, 366, 200], "900 K": [830, 632, 435, 247]}}, "conductivity_over_relaxation_time_1e18_per_ohm_m_s": {"300 K": [0.019, 0.19, 1.7, 11], "600 K": [0.012, 0.12, 1.1, 8.8], "900 K": [0.0076, 0.075, 0.74, 6.4]}, "conductivity_over_relaxation_time_by_axis_1e18_per_ohm_m_s": {"a": {"300 K": [0.0062, 0.061, 0.57, 5.8], "600 K": [0.0056, 0.056, 0.56, 5.6], "900 K": [0.0049, 0.049, 0.48, 4.7]}, "b": {"300 K": [0.043, 0.43, 3.9, 22], "600 K": [0.024, 0.24, 2.3, 16], "900 K": [0.013, 0.13, 1.3, 10]}, "c": {"300 K": [0.0067, 0.066, 0.63, 5.5], "600 K": [0.0055, 0.055, 0.54, 5.1], "900 K": [0.0044, 0.044, 0.44, 4.1]}}, "fermi_level_below_the_valence_band_top_eV": {"300 K": [-0.11, -0.05, 0.02, 0.13], "600 K": [-0.3, -0.18, -0.05, 0.09], "900 K": [-0.52, -0.35, -0.17, 0.03]}, "conductivity_mass_in_electron_masses": {"300 K": [1.5, 1.5, 1.7, 2.5], "600 K": [2.4, 2.4, 2.5, 3.2], "900 K": [3.7, 3.7, 3.8, 4.4]}, "seebeck_mass_in_electron_masses": {"300 K": [1.9, 1.9, 2.1, 3.0], "600 K": [2.7, 2.7, 2.8, 3.3], "900 K": [3.3, 3.3, 3.3, 3.5]}, "highest_power_factor_over_relaxation_time_1e10_W_per_m_K2_s": {"300 K": 8.2, "600 K": 22, "900 K": 28}, "doping_at_that_power_factor_per_cm3": {"300 K": 1e+21, "600 K": 1e+21, "900 K": 1e+21}, "seebeck_coefficient_at_that_power_factor_microvolt_per_K": {"300 K": 86, "600 K": 157, "900 K": 210}, "with_a_coefficient_of_at_least_100_microvolt_per_K": {"highest_power_factor_over_relaxation_time_1e10_W_per_m_K2_s": {"300 K": 7.8}, "doping_at_that_power_factor_per_cm3": {"300 K": 6e+20}, "seebeck_coefficient_at_that_power_factor_microvolt_per_K": {"300 K": 101}}, "gap_of_these_bands_eV": 5.11}, "ground_state": {"method": "r²SCAN", "program": "our DFT code", "energy_above_hull_meV_per_atom": 21, "magnetic_order_without_4f_moments": "none"}, "notes_on_the_results": {"notes": ["The bands have a gap of 5.11 eV, against a gap of 5.12 eV without spin–orbit coupling. The 4f electrons of Ho are held in the core. That leaves out their moments, which would scatter the carriers, and their levels, which may lie in the gap and trap them.", "Within 0.3 eV of their top, the valence bands have maxima at Γ (one valley), at Γ (one valley, 0.13 eV lower), at Γ (one valley, 0.22 eV lower) and at the zone-boundary point k = (0.5, 0, 0.5) (one valley, 0.25 eV lower). Here k is in the reciprocal axes of the conventional cell. Valleys with a barrier of under 15 meV between them count as one.", "The highest power factor is sought among the dopings of 10¹⁷ to 10²¹ per cm³ that give the coefficient the carriers' own sign, and leave the Fermi level within 0.5 eV of the gap. At 300, 600 and 900 K it is still rising at one of those limits. At 300 K its coefficient is under 100 μV/K in size, so the carriers' own conduction of heat would leave a poor thermoelectric.", "The remaining notes are on the crystal's structure and ground state.", "Only estimates put some other structures of this formula higher, so one may still be lower. They rest on stored DFT results in VASP's r²SCAN, shifted by a fit to the scale of our DFT code's r²SCAN. Only the shift depends on structures that a learned potential relaxed."]}, "run_times": {"this_property": ["VASP, r²SCAN single point, 2 runs (20 atoms): 4.2 min (24 k-points, light settings) and 7.8 min (90 k-points) on 4 vCPUs (AMD EPYC).", "VASP, r²SCAN single point with band energies (20 atoms, 36 k-points, bands at 74 k-points): 5.0 min on 16 vCPUs (AMD EPYC).", "VASP, r²SCAN+SOC single point with band energies, 3 runs (20 atoms, 36 k-points): from 11 min (bands at 4 k-points) to 54 min (bands at 87 k-points) on 16 vCPUs, summing to 85 min.", "BoltzTraP2, band interpolation and Boltzmann transport (20 atoms, 52 bands, 109 irreducible k-points): 10 s on 4 vCPUs (AMD EPYC).", "BoltzTraP2, band interpolation and search for valleys (20 atoms, 52 bands, 109 irreducible k-points): 2 s on 4 vCPUs (AMD EPYC).", "Together these used 25 vCPU-hours."]}}